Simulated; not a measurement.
{"formula": "Sc3Ni2Ir", "space_group": "P-3m1", "property": "Mössbauer parameters", "of": {"nucleus": "193Ir"}, "method": {"name": "r²SCAN", "program": "dft", "known_error": "These runs use the DFT code's usual PAW data, as the ground state did."}, "notes": ["The hyperfine field rests on the calculated magnetic order, leaves out its orbital and dipolar parts, which can be as large, and isn't given as a value. It has hardly been tested at this nucleus, and may be several times off.", "Spin–orbit coupling is left out, which can move the gradients at and beside Ir. In our tests it moved some heavy elements' by next to nothing, and Bi's in Bi₂Se₃ by over half.", "The gradients are those of the magnetic state, whose order, uneven filling of the orbitals or slight distortion can give a site a gradient or an asymmetry that the structure's symmetry forbids."], "caution": "The crystal's structure or ground state is in some doubt; see the notes after the results.", "structure": {"cell": {"a": 4.488, "c": 11.012}, "sites": [["Sc", "2c", 0, 0, 0.2472], ["Sc", "2d", "1/3", "2/3", 0.0815], ["Sc", "2d", "1/3", "2/3", 0.5838], ["Ni", "1a", 0, 0, 0], ["Ni", "1b", 0, 0, 0.5], ["Ni", "2d", "1/3", "2/3", 0.8328], ["Ir", "2d", "1/3", "2/3", 0.3325]], "relaxed_in": "r²SCAN", "starting_structure": "a calculated one from the Alexandria database"}, "values": {"sites": {"Ir": {"isomer_shift_mm_per_s": 2.24, "quadrupole_splitting_mm_per_s": -0.16, "Vzz_1e21_V_per_m2": -1.02, "asymmetry": 0, "Vzz_axis": "along c (towards a neighbouring Sc)", "contact_hyperfine_field_T": null}}}, "ground_state": {"method": "r²SCAN", "program": "dft", "energy_above_hull_meV_per_atom": 3, "magnetic_order": "ferrimagnetic"}, "notes_on_the_results": {"notes": ["The parameters are for atoms at rest. Velocities are for the γ ray of 73 keV. The splitting has the sign of eQVzz, for the ground level's tabulated quadrupole moment Q of +751 mb (Stone, IAEA, INDC(NDS)-0833, 2021).", "At Ir the calculation gives a contact hyperfine field of −26.9 T, counted as positive along the crystal's net spin moment.", "By Löwdin's projections in the DFT code, Ir's d orbitals hold 8.17 electrons, and dxy + dx²−y² − (dxz + dyz)/2 − dz² is 0.00, with z along the axis of Vzz. These counts move charge from anions to cations, so they compare only between sites with like neighbours, and to about 0.03 electron. A positive imbalance makes Vzz more positive, but uneven p orbitals, which aren't counted, often outweigh it.", "The isomer shift is against Ir metal, from the density at the nucleus by a straight line that is fitted to the measured shifts of 7 sites. So few sites make the known error itself unsure, and five of them are complex ions, which we calculated in salts of our own choice.", "The remaining notes are on the crystal's structure and ground state.", "DFT often gives a metal weak moments that the real one lacks, so this one's may not be real."]}, "run_times": {"this_property": ["r²SCAN single point with electric field gradients (12 atoms, 1,125 k-points, spin-polarised): 79 s on 16 vCPUs (Intel Xeon).", "r²SCAN single point with electric field gradients on a coarser k-mesh as a check (12 atoms, 605 k-points, spin-polarised): 2.5 min on 4 vCPUs (Intel Xeon).", "r²SCAN single point (12 atoms, 605 k-points, spin-polarised): 39 s on 16 vCPUs (AMD EPYC).", "Together these used 42 vCPU-minutes."]}}